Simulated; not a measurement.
{"step": "AlH(N(CH3)2)* → AlH* + N(CH3)2*", "face": "θ-CuAl₂(001)", "about": "Part of a network of reactions for the thermal atomic layer deposition of CuAl2 on itself. The slab was cut from the crystal at rev-vdW-DF2's lattice (a = 6.044, c = 4.870 Å), and is 7.1 Å thick, with its lowest 55% of atoms held and Al outermost. In rev-vdW-DF2 it had the lowest surface energy of 29 endings of 9 low-index faces that aren't polar, each in its smallest cell, at chemical potentials midway between those of the film's equilibria with its two neighbouring solids. In rev-vdW-DF2's tests of this slab with Cl, CO and an adatom, a finer k-mesh than the energies' moved an energy of adsorption by up to 0.07 eV (5.8%), a wider cell (where the site was the same) by 0.02 eV (1.8%), and more held layers by 0.10 eV (8.0%), where the percentages are of those energies' mean size. The film is taken to be this form of the crystal, though it may grow in another, or be amorphous.", "method": "Plane-wave PAW DFT in our DFT code. rev-vdW-DF2 made the structures and vibrations, from starts that learned potentials proposed, and r²SCAN+rVV10, optB88-vdW and RPBE are single points on those structures. optB88-vdW is close kin to rev-vdW-DF2, so their agreement shows little, and RPBE has no dispersion, so it binds large fragments too weakly. A star marks what is adsorbed. Each fragment is alone in its cell on a clean face, where a film that grows is crowded and rough. Energies are electronic, with no zero-point energy unless they say so. The slab is Al64Cu24, with its lowest 48 atoms held, in a cell of 1.46 nm² by 25 Å, with a dipole correction. Its k-mesh is 3×3 for structures and 3×3 for energies, which are extrapolated from a Gaussian smearing of 0.2 eV. Each energy had a search for lower electronic states. rev-vdW-DF2's also tested for a magnet, and the other methods have spin only where it found one. Wavenumbers are with the slab held still, so by the reduced mass the stretch of a bond to one of its atoms is too low, by up to about half where that atom is much the lighter. Reactants and products are each at their lowest found, and apart, from runs that aren't among those timed here. Atoms count as bonded within 1.22 times the sum of their covalent radii plus 0.1 Å, and hollows of different stacking aren't told apart.", "search": "The learned potential PET-MAD began 18 scans and 40 guesses with the bonds half made, and refined the lowest, which it also tried at 24 other places. Another learned potential climbed from 32 copies of the lowest tops. DFT tried 4 of the lowest paths, and a lower one may exist. Moves between sites and conformers are taken to be faster than the step. One calculator jumped between all these structures, which is the likely cause of any warning on its trajectory's energy.", "known_errors": ["Against 15 barriers of small molecules on Ru, Rh, Ir and NiAl, derived from measurements (three are those of functionals that match molecular beams, one of them RPBE), the mean absolute error was 0.41 eV (46% of the mean size) in rev-vdW-DF2, 0.50 (55%) in r²SCAN+rVV10, 0.35 (39%) in optB88-vdW and 0.16 (18%) in RPBE. On average rev-vdW-DF2 put the 7 from the gas 0.56 eV (77%) too low, the 5 splittings on the surface 0.29 eV (31%) too low and the 3 recombinations 0.28 eV (22%) too high. In rev-vdW-DF2, 29 differences between them of over 0.2 eV (0.87 on average) were 58% off, and 86% had the right sign. So rev-vdW-DF2 missed our pass mark (0.2 eV and 25%, with differences under 50% off and 85% right in sign). RPBE met it. Trends between faces are barely tested. No measured case had a halogen, a precursor or a large ligand, or was on Mo or a silicide.", "In all 26 whole reactions that were checked against tabulated enthalpies (of metal halides, carbonyls and RuO₄), all four methods put the way from the gaseous precursor to the film too far uphill, by a mean 1.6 to 1.9 eV a molecule (47% to 57% of the mean size). Their spread doesn't show this error, and how it's shared among the steps is unknown.", "A random 162 steps were searched again on PET-MAD alone, about three times as hard and from another seed. In rev-vdW-DF2 its top was over 0.1 eV lower (about 14% of a typical barrier) in 24, and that much higher in 11. Only 10 of the lower ones were converged saddles that lead to the products, and those were at most 0.5 eV lower.", "As a test of the program alone, VASP made r²SCAN+rVV10 single points on the same structures for 1099 steps of smaller fragments without spin. Its barriers differed from our DFT code's by a mean 0.004 eV (0.6% of their mean size), and by at most 0.03."], "outcome": "The top is a saddle that was converged on DFT's forces, with a negative curvature along its mode. DFT relaxations from its two sides gave the structures before and after it. Those could stop at 0.05 eV/Å, so either may be a shelf and no true minimum.", "top_above_the_reactants_eV": {"r²SCAN+rVV10": 1.15, "optB88-vdW": 0.99, "RPBE": 0.85}, "reaction_energy_eV": {"rev-vdW-DF2": 0.39, "r²SCAN+rVV10": 0.28, "optB88-vdW": 0.51, "RPBE": 0.39, "range": "0.23 eV, 59% of their mean size (0.23 eV without RPBE)", "signs": "agree"}, "rates": {"about": "By transition-state theory, at kT/h over the highest in free energy of the top and the two sides, with no tunnelling, diffusion or count of equivalent paths. Where two fragments meet, a constant is per site, and is to be multiplied by both coverages. The adsorbate's atoms vibrate harmonically on a rigid slab, with imaginary modes and those under 50 cm⁻¹ raised to that, which understates the entropy of what is loosely bound.", "°C": [200, 300, 400], "forward": {"rev-vdW-DF2_zero_point_change_to_the_top_eV": -0.06, "rev-vdW-DF2_prefactor_over_the_top_at_300_°C_per_s": "3.4e+13", "log10_rate_constant_per_s": {"rev-vdW-DF2": [3.4, 5.2, 6.5], "r²SCAN+rVV10": [1.8, 3.9, 5.4], "optB88-vdW": [3.6, 5.4, 6.7], "RPBE": [5.1, 6.6, 7.7], "range": [3.3, 2.7, 2.3], "range_without_RPBE": [1.8, 1.5, 1.3]}}, "backward": {"rev-vdW-DF2_zero_point_change_to_the_top_eV": -0.02, "rev-vdW-DF2_prefactor_over_the_top_at_300_°C_per_s": "1.1e+13", "log10_rate_constant_per_s": {"rev-vdW-DF2": [6.6, 7.8, 8.6], "r²SCAN+rVV10": [3.9, 5.6, 6.7], "optB88-vdW": [8.1, 9.0, 9.7], "RPBE": [8.3, 9.2, 9.8], "range": [4.4, 3.6, 3.1], "range_without_RPBE": [4.2, 3.4, 3.0]}}}, "in_rev-vdW-DF2": {"apart": {"AlH(N(CH3)2)*": "Al to 3 Al; N to 1 Al", "AlH*": "Al to 4 Al and 1 Cu; H to 1 Al", "N(CH3)2*": "N to 2 Al"}, "along_the_path": {"before": {"eV_against_the_top_on_the_structures_mesh": -1.02, "parting_Al1–N6_Å": 1.98, "bonded": "Al to 3 Al; N to 1 Al"}, "top": {"eV_against_the_top_on_the_structures_mesh": 0.0, "parting_Al1–N6_Å": 3.23, "bonded": "Al to 4 Al; N to 1 Al"}, "after": {"eV_against_the_top_on_the_structures_mesh": -0.59, "parting_Al1–N6_Å": 4.13, "bonded": "Al to 4 Al; N to 2 Al"}}, "at_the_top": {"bonds_to_the_slab_Å": {"Al1–Al(s)": [2.6, 2.6, 2.7, 3.08], "N6–Al(s)": [1.84]}, "own_bonds_Å": {"C2–N6": 1.45, "N6–C7": 1.45, "Al1–H11": 1.6}, "bader_charge_e": -0.34, "bader_charges_e": {"Al1": 1.12, "C2": 0.34, "N6": -1.4, "C7": 0.34}, "work_function_eV": {"clean": 4.06, "with_it": 4.2}, "largest_move_of_a_slab_atom_Å": 0.93, "wavenumbers_cm-1": "96i 66 93 100 143 200 201 224 243 259 270 374 414 498 943 1041 1062 1106 1147 1231 1382 1403 1410 1420 1436 1454 1818 2857 2859 2898 2905 2963 2964", "structure_Å": "Al1 0.00 0.00 2.09; C2 3.32 -1.62 2.96; H3 4.12 -2.32 3.26; H4 2.90 -1.17 3.88; H5 3.78 -0.81 2.37; N6 2.28 -2.28 2.19; C7 1.62 -3.32 2.96; H8 0.81 -3.79 2.37; H9 1.16 -2.91 3.88; H10 2.32 -4.12 3.26; H11 0.20 -0.20 3.67; Al(s) -1.51 1.51 0.44; Al(s) -1.04 -1.61 0.34; Al(s) 1.61 1.04 0.34; Al(s) 1.84 -1.84 0.46"}}, "notes_on_the_results": {"doubts": ["The top moves an atom of the slab by 0.93 Å, so it doesn't simply lie on the face as that was cut."]}, "run_times": ["a search for a fragment's poses with the learned potential PET-MAD (99 atoms): 582 s on 16 vCPUs (AMD EPYC).", "a search for a step's saddles with the learned potential PET-MAD (99 atoms): 539 s on 16 vCPUs (AMD EPYC).", "rev-vdW-DF2 search for a saddle and its ends in our DFT code, with the learned potential PET-MAD choosing the steps, 2 runs (99 atoms): 564 to 1,014 s each on 16 vCPUs (AMD EPYC).", "rev-vdW-DF2 relaxation of a slab in our DFT code (88 atoms): 45 s on 16 vCPUs (AMD EPYC).", "rev-vdW-DF2 single point on a slab in our DFT code, with a search for lower electronic states, 3 runs (88 to 99 atoms): 29 to 256 s each on 16 vCPUs (AMD EPYC).", "r²SCAN+rVV10 single point on a slab in our DFT code, with a search for lower electronic states, 2 runs (88 to 99 atoms): 112 to 205 s each on 16 vCPUs (AMD EPYC).", "optB88-vdW single point on a slab in our DFT code, with a search for lower electronic states, 2 runs (88 to 99 atoms): 32 to 113 s each on 16 vCPUs (AMD EPYC, Intel Xeon).", "RPBE single point on a slab in our DFT code, with a search for lower electronic states, 2 runs (88 to 99 atoms): 34 to 116 s each on 16 vCPUs (AMD EPYC, Intel Xeon).", "searches for saddles and their ends with a learned potential, and not DFT (99 atoms): 44 s on one shared H100.", "rev-vdW-DF2 force constants of an adsorbate by finite differences in our DFT code, 2 runs (99 atoms): 646 to 790 s each on 16 vCPUs (AMD EPYC)."]}